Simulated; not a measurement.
{"formula": "NbRh2", "space_group": "Cmmm", "property": "surface energy and work function", "of": {"face": "(1 3 1)", "termination": "Nb, with 4 Rh at 0.08 Å beneath it as cut"}, "method": {"name": "r²SCAN on a slab", "program": "dft", "known_error": "In our r²SCAN tests, work functions were 0.2 eV too low on average and up to 0.7 (37 faces of 16 crystals), and five elements' mean surface energies within 21% of measurement; compounds' are untested."}, "notes": ["The surface stress is rough: in our test on one face of a metal, it went from 0.8 to 1.9 N/m with the mesh and the thickness.", "The cut breaks 25.2 Nb–Rh (2.66 to 2.88 Å), 17.6 Rh–Rh (2.73 to 2.79 Å) and 2.5 Nb–Nb (3.01 Å) bonds per nm², for the two new faces together.", "The slab is bare and stoichiometric. A learned potential (PET-OMat) chose its cut and starting positions, from which r²SCAN relaxed it. A reconstruction may have been missed, and no other thickness was tried."], "structure": {"cell": {"a": 3.898, "b": 11.988, "c": 3.83}, "sites": [["Nb", "4i", 0, 0.3455, 0], ["Rh", "2a", 0, 0, 0], ["Rh", "2c", 0.5, 0, 0.5], ["Rh", "4j", 0, 0.1665, 0.5]], "relaxed_in": "r²SCAN", "starting_structure": "a calculated one from the Open Quantum Materials Database", "slab": {"atoms": 30, "thickness_A": 11.3, "surface_cell": {"a": 5.47, "b": 7.38, "gamma": 79.9}}}, "values": {"surface_energy_J_per_m2": 2.34, "work_function_eV": 4.84, "tensile_surface_stress_averaged_over_directions_N_per_m": 2.5, "outer_atoms_move_out_from_slab_middle_A": {"Nb": -0.11}}, "ground_state": {"method": "r²SCAN", "program": "dft", "energy_above_hull_meV_per_atom": 0, "magnetic_order": "none"}, "run_times": {"this_property": ["The learned potential PET-OMat, first guess at the structure, which DFT may not use (6 atoms): 9 s on 4 vCPUs (AMD EPYC).", "The learned potential PET-OMat, screening and relaxations of candidate slabs, 3 runs (at most 112 atoms): from 22 s (1 face) to 1.9 min (13 faces) on 16 vCPUs (AMD EPYC), summing to 2.9 min.", "r²SCAN relaxation in a fixed cell, 5 runs (cell with vacuum): from 33 s (18 atoms, 100 k-points, 4 steps) to 1.9 min (24 atoms, 60 k-points, 5 steps) on 16 vCPUs (Intel Xeon), summing to 6.4 min.", "r²SCAN single point, 10 runs: from 15 s (12 atoms, 1,190 k-points) to 2.6 min (36 atoms, 100 k-points, cell with vacuum) on 16 vCPUs, summing to 7.7 min.", "Together these used 4.5 vCPU-hours.", "These runs were for 5 cuts of its faces together."]}}